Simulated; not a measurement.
{"formula": "Fe4Ti2O9", "space_group": "Cc", "property": "relaxed structure and formation energy", "method": {"name": "r²SCAN+U (U = 2.5 eV on Fe and 1.4 eV on Ti)", "program": "dft", "known_error": "On oxides and halides with a U in our tests, it missed measured formation enthalpies by 0.03 eV per atom and volumes by 1% on average. Its competing phases and elements may have used any of our builds. Put on one zero, their energies agreed within 0.13 meV per atom in nine of ten, but about one magnetic run in fifty ended in another state."}, "notes": ["A learned potential took the relaxation's first steps, and DFT finished it. No distortion of lower symmetry was looked for, except any that an order of spins or orbitals brings, so the crystal may be unstable against one.", "The hull is built from a list of measured and predicted phases of these elements, in the same method. Most of those were relaxed by a learned potential and then loosely by DFT, which in a few left the potential's cell as it was.", "The energies of the metals with a U, and of O₂, F₂ and Cl₂, each have a shift that is fitted to measured formation enthalpies.", "A label such as Fe1 counts that element's sites, in the structure's order.", "The formation energy is relative to Fe's fitted energy, Ti's fitted energy and O₂'s fitted energy.", "In our tests on oxides, the gap in r²SCAN with a U missed measured ones by 0.5 eV on average, and was about as often too wide as too narrow.", "r²SCAN+U can choose the wrong magnetic order, or give one to a crystal that really has none."], "caution": "Some of these results are doubtful; see the notes after them.", "structure": {"cell": {"a": 9.684, "b": 5.086, "c": 12.725, "beta": 93.93}, "sites": [["Fe", "4a", 0, 0.0061, 0], ["Fe", "4a", 0.0555, 0.0017, 0.2379], ["Fe", "4a", 0.1686, 0.4892, 0.832], ["Fe", "4a", 0.3406, -0.0125, 0.6649], ["Ti", "4a", 0.2189, 0.4895, 0.5707], ["Ti", "4a", 0.3863, 0.0024, 0.3955], ["O", "4a", 0.019, 0.1885, 0.8665], ["O", "4a", 0.0783, 0.3472, 0.4776], ["O", "4a", 0.1388, 0.1827, 0.0962], ["O", "4a", 0.191, 0.2959, 0.6889], ["O", "4a", 0.245, 0.1325, 0.3085], ["O", "4a", 0.3121, 0.3283, 0.9356], ["O", "4a", 0.3573, 0.1987, 0.5215], ["O", "4a", 0.409, 0.3731, 0.1356], ["O", "4a", 0.481, 0.1579, 0.7739]], "relaxed_in": "r²SCAN+U (U = 2.5 eV on Fe and 1.4 eV on Ti)", "before_relaxation": {"source": "a calculated one from the Materials Project", "space_group": "Cc", "cell": {"a": 9.755, "b": 5.162, "c": 12.906, "beta": 93.53}, "sites": [["Fe", "4a", 0, 0, 0], ["Fe", "4a", 0.0576, 0.0018, 0.2367], ["Fe", "4a", 0.1692, 0.495, 0.835], ["Fe", "4a", 0.3393, 0.0003, 0.6643], ["Ti", "4a", 0.2205, 0.4953, 0.573], ["Ti", "4a", 0.3885, 0.0049, 0.3962], ["O", "4a", 0.0218, 0.1908, 0.8664], ["O", "4a", 0.0832, 0.3518, 0.4791], ["O", "4a", 0.141, 0.1778, 0.0982], ["O", "4a", 0.1877, 0.3087, 0.6897], ["O", "4a", 0.2467, 0.1294, 0.3099], ["O", "4a", 0.3164, 0.3224, 0.9381], ["O", "4a", 0.3588, 0.2004, 0.5212], ["O", "4a", 0.4102, 0.3749, 0.135], ["O", "4a", 0.4779, 0.1626, 0.7746]]}}, "values": {"formation_energy_eV_per_atom": -2.269, "energy_above_hull_meV_per_atom": 27, "band_gap_eV": 1.06, "gap_is_direct": false, "least_direct_gap_eV": 1.08, "density_g_per_cm3": 4.92, "volume_Å3_per_atom": 10.42, "magnetic_order": "antiferromagnetic", "kind_of_order_is_decided_in_this_method": true, "net_moment_μB_per_formula_unit": 0.0, "dimensions_of_bonding": 3, "is_polar": true, "nearest_neighbours_Å": {"Ti–O": 1.82, "Fe–O": 1.94}, "neighbours": {"Fe1 and Fe2": "6 O at 1.94 to 2.22 Å [FeO₆ octahedron, uneven bonds, angles 78 to 105°]", "Fe3 and Fe4": "6 O at 1.99 to 2.26 Å [FeO₆ octahedron, uneven bonds, angles 76 to 107°]", "Ti1 and Ti2": "6 O at 1.82 to 2.22 Å [TiO₆ octahedron, uneven bonds, angles 76 to 104°]", "O1, O8 and O9": "3 Fe at 1.94 to 2.17 Å and 1 Ti at 2.02 to 2.09 Å", "O2": "2 Ti at 1.89 and 2.22 Å and 2 Fe at 1.98 and 2.26 Å", "O3": "1 Ti at 1.88 Å and 3 Fe (1 at 1.97, 1 at 2.22 and 1 at 2.26 Å)", "O4 and O5": "1 Ti at 1.82 to 1.83 Å and 3 Fe at 2.09 to 2.19 Å", "O6": "2 Ti at 1.91 and 2.20 Å and 2 Fe at 2.02 and 2.14 Å", "O7": "2 Ti at 1.93 and 2.12 Å and 2 Fe at 2.07 and 2.13 Å"}, "shortest_distances_of_other_pairs_Å": {"Fe–Ti": 2.9, "Fe–Fe": 2.95, "Ti–Ti": 3.77}, "lowest_mixture_of_other_formulas": [{"formula": "FeTiO3", "space_group": "P-1", "share_of_atoms": 0.667, "formation_energy_eV_per_atom": -2.592, "structure_is_from": "the Materials Project"}, {"formula": "Fe2O3", "space_group": "R-3c", "share_of_atoms": 0.333, "formation_energy_eV_per_atom": -1.703, "structure_is_from": "the Materials Project"}], "energy_above_that_mixture_meV_per_atom": 27}, "notes_on_the_results": {"notes": ["Through its 6 O, each Fe shares faces with 0 to 1 Fe and 0 to 1 Ti, edges with 0 to 3 Fe and 0 to 3 Ti, and corners with 3 to 8 Fe (Fe–O–Fe 115 to 129°) and 1 to 6 Ti. Through its 6 O, each Ti shares a face with 1 Fe, edges with 3 Fe, and corners with 6 Fe and 3 Ti (Ti–O–Ti 135 to 140°).", "No other structure of this formula was found to lie lower.", "Occupations of the d shells' natural orbitals, out of 1 for each spin, with U = 2.5 eV on Fe and 1.4 eV on Ti: Fe1, majority 1.00 × 3, 0.99 × 2 and minority 0.27, 0.25, 0.11, 0.10 × 2; Fe2, majority 1.00 × 3, 0.99 × 2 and minority 0.25, 0.24, 0.14, 0.10, 0.09; Fe3, majority 1.00 × 2, 0.99 × 2, 0.98 and minority 0.92, 0.14, 0.09, 0.04 × 2; Fe4, majority 1.00, 0.99 × 3, 0.98 and minority 0.96, 0.13, 0.09, 0.05, 0.04. Other sites are left out.", "The electrons with a U may settle in several states, and this is the lowest that a search found in this cell.", "The band gap is indirect, from a point near k = (0.34, 0.28, −0.07) to Γ. The least direct gap lies at Γ. Here k is in the reciprocal axes of the conventional cell."]}, "run_times": {"relaxation_and_ground_state": ["The learned potential PET-OMat, first guess at the structure, which DFT may not use (30 atoms): 13 s on 4 vCPUs (AMD EPYC).", "r²SCAN+U single point, 29 runs: from 45 s (30 atoms, 16 k-points, spin-polarised, light settings) to 7.4 min (30 atoms, 128 k-points, spin-polarised) on 4 vCPUs, summing to 78 min.", "r²SCAN+U single point, 43 runs (spin-polarised): from 13 s (30 atoms, 16 k-points, light settings) to 2.3 min (30 atoms, 50 k-points, light settings) on 16 vCPUs, summing to 38 min.", "r²SCAN+U single point, 3 runs (60 atoms, 24 k-points, spin-polarised, light settings): 5 to 6 s each on one H100 GPU, summing to 16 s.", "r²SCAN+U search for the lowest filling of the orbitals, 2 runs (30 atoms, 9 k-points, spin-polarised, light settings): 81 s to 33 min each on 4 vCPUs (Intel Xeon 6975P-C).", "r²SCAN+U relaxation (30 atoms, 72 k-points, spin-polarised, 7 steps): 1.9 min on 16 vCPUs (Intel Xeon).", "r²SCAN+U relaxation (30 atoms, 30 k-points, spin-polarised, 7 steps): 5.7 min on 4 vCPUs (Intel Xeon 6975P-C).", "r²SCAN+U single point with band energies, 2 runs (30 atoms, 144 k-points, spin-polarised): 77 s (bands at 37 k-points) and 95 s (bands at 132 k-points) on 16 vCPUs (AMD EPYC).", "Together these used 19 vCPU-hours and 16 s of an H100."]}}